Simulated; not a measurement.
{"formula": "Cu3AsSe4", "space_group": "I-42m", "property": "dilute substitutional solute", "of": {"solute": "Al"}, "method": {"name": "r²SCAN supercell, relaxed in a fixed cell and corrected for its strain", "program": "dft", "known_error": "In pure non-magnetic metals, plain r²SCAN missed 22 measured heats of solution by 0.13 eV on average and up to 0.5, 32 changes of volume by 0.6 Å³ and up to 3.8, with transition metals' the worst, and 18 bindings with a vacancy by 0.07 eV and up to 0.2, and all three heats at saturation were 0.3 to 0.7 eV too high; no compound was checked."}, "notes": ["One atom of Al took the place of one of As or Cu or Se in a supercell of 48 atoms that repeats every 10.4 Å, and the atoms were relaxed in the fixed cell. Each of four unlike sites was calculated.", "An element's sites are numbered in the order in which the structure lists them.", "The remaining notes are on the crystal's structure and ground state.", "r²SCAN puts Cu's and Ag's filled d levels too high, so such a compound's gap is typically 0.6 to 1.1 eV too narrow, and can close."], "caution": "The crystal's structure or ground state is in some doubt; see the notes after the results.", "values": {"replaces": "As", "heat_of_solution_from_its_element_eV": -2.76, "chemical_potential_of_the_replaced_atom_for_that_heat_from_its_element_eV": -0.28, "heat_of_solution_at_saturation_eV": -0.18, "change_of_volume_Å3_per_solute_atom": -5.8}, "structure": {"cell": {"a": 5.566, "c": 11.049}, "sites": [["Cu", "2a", 0, 0, 0], ["Cu", "4d", 0, 0.5, 0.25], ["As", "2b", 0, 0, 0.5], ["Se", "8i", 0.2462, 0.2462, 0.1289]], "relaxed_in": "r²SCAN", "starting_structure": "a calculated one from the Materials Project"}, "ground_state": {"method": "r²SCAN", "program": "dft", "energy_above_hull_meV_per_atom": 0, "magnetic_order": "none"}, "notes_on_the_results": {"notes": ["Its heat of solution on As is −2.76 eV, counted from fcc Al (space group Fm-3m), so dissolving it gives off heat. That is for the growth of the host that favours the solute most, with a chemical potential, counted from the element at 0 K, of −0.28 eV for As, in equilibrium with solid As₂Se₃ from the Materials Project and solid CuSe from our own calculations. The heat would be −1.47 eV on Cu2, −1.36 eV on Cu1 and 0.99 eV on Se, in the growth that favours each. So those differences needn't be site preferences. The Al prefers the site of As to that of Cu2 by 1.29 eV where the host is grown poorest in As or Cu or Se. At saturation the heat on As is −0.18 eV, with chemical potentials, counted from the elements at 0 K, of −2.58 eV for Al and −0.28 eV for As, in equilibrium with solid CuSe from our own calculations and solid Cu₂AlSe₃ from OQMD. That heat depends on how stable solid CuSe and solid Cu₂AlSe₃ really are, for which only a predicted structure was used. With little or no cost even then, it may dissolve far beyond the dilute limit, or form a compound that isn't listed.", "With the Al on As, relaxing moves the nearest atoms: 4 Se by 0.05 Å inwards. The Al stays on the site, and as nearest neighbours has 4 Se at 2.40 Å. By the cell's stress and the host's bulk modulus, each atom of Al would shrink the crystal by 5.8 Å³, or 27% of a mean atom's volume. This state has no moments, and no run started with one on the solute.", "On Cu2 the Al would change the volume by +14.8 Å³, and has 4 Se at 2.39 Å. On Cu1 it would change the volume by +14.6 Å³, and has 4 Se at 2.39 Å. On Se it would change the volume by +3.9 Å³, and has 3 Cu at 2.48 Å and 1 As at 2.70 Å.", "No site between the atoms was calculated. Each cell was relaxed again after the Al had been pushed 0.3 Å off its place, so that no symmetry could hold it. That gained no more than 0.02 eV. A lower form may still have been missed. Zero-point motion and the entropy of vibrations are left out.", "The remaining notes are on the crystal's structure and ground state.", "Learned potentials relaxed some other structures of this formula and put them higher, and DFT didn't calculate them, so one may still be lower."]}, "run_times": {"this_property": ["Choice of a supercell: 4 s on 16 vCPUs (AMD EPYC).", "r²SCAN single point (8 atoms, 1,050 k-points): 56 s on 16 vCPUs (AMD EPYC).", "r²SCAN single point, 10 runs: from 44 s (8 atoms, 1,050 k-points) to 5.5 min (48 atoms, 175 k-points) on 16 vCPUs (AMD EPYC), summing to 30 min.", "r²SCAN relaxation in a fixed cell, 12 runs (48 atoms, 3×3×3 k-mesh): from 88 s (4 steps) to 2.4 min (6 steps) on 16 vCPUs (AMD EPYC), summing to 23 min.", "Together these used 14 vCPU-hours.", "Its runs, timed or not, include those on the perfect crystal, but not any shared ones behind its elements' energies and its competing phases."]}}